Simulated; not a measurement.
{"formula": "C3H5AgOS2", "space_group": "P2_1/c", "property": "lattice thermal conductivity", "of": {"temperature_K": 600}, "method": {"name": "the phonons' Boltzmann equation with three-phonon, four-phonon and isotope scattering, and wave-like tunnelling between branches, on forces from r²SCAN+rVV10", "program": "The DFT code, phono3py 4.13 and FourPhonon 1.3, with our own scripts for the force constants", "known_error": "In our tests near 300 K, some in PBEsol, crystals that were too anharmonic for this method or had imaginary modes came out at 0.3 to 4 times the measured value."}, "notes": ["An element's sites are numbered in the order in which the structure lists them.", "Wavevectors q are in the reciprocal axes of the conventional cell.", "The remaining notes are on the crystal's structure and ground state.", "r²SCAN+rVV10 puts Cu's and Ag's filled d levels too high, so such a compound's gap is typically 0.6 to 1.1 eV too narrow, and can close."], "caution": "Some of these results are doubtful; see the notes after them.", "structure": {"cell": {"a": 12.277, "b": 6.184, "c": 7.672, "beta": 104.67}, "sites": [["Ag", "4e", 0.0821, 0.1237, 0.4255], ["H", "4e", 0.3173, 0.5167, 0.6404], ["H", "4e", 0.393, 0.0119, 0.9732], ["H", "4e", 0.4043, 0.6109, 0.2109], ["H", "4e", 0.4924, 0.6633, 0.0654], ["H", "4e", 0.507, 0.6817, 0.763], ["C", "4e", 0.1963, 0.6508, 0.3005], ["C", "4e", 0.3594, 0.6051, 0.5525], ["C", "4e", 0.4463, 0.7621, 0.6541], ["O", "4e", 0.2753, 0.7376, 0.433], ["S", "4e", 0.0971, 0.6665, 0.6943], ["S", "4e", 0.2014, 0.1131, 0.7432]], "relaxed_in": "r²SCAN+rVV10", "starting_structure": "a measured one from the Crystallography Open Database"}, "values": {"conductivity_W_per_m_K": null}, "ground_state": {"method": "r²SCAN+rVV10", "program": "dft", "energy_above_hull_meV_per_atom": 168, "magnetic_order": "none"}, "notes_on_the_results": {"notes": ["The conductivity isn't settled, since the calculation gives its phonons a mean width of 52.5% of their frequencies, counting none as over 100%, which is too wide for the method, whose limit is 8%. That width may be the method's error, since the crystal has stiff bonds, with phonons up to 3145 cm⁻¹, and where such bonds swing, as in a molecular ion, this method can overstate four-phonon scattering. Without four-phonon scattering, whose calculated rates are unsure once they are so high, the mean width would be 7.4%. The fitted force constants give no imaginary phonon.", "Much of the heat would pass by tunnelling between modes, which this method overestimates in a crystal of weakly bound layers, chains or molecules. The solution itself came to 2.54 W/(m K), as a mean over directions. That and the figures below may be far off, and count as no values. In our tests, crystals that were too anharmonic mostly came out at 0.4 to 0.9 times their measured conductivities, but CuI at 4 times. The force constants were fitted to the forces in 70 randomly displaced supercells, with Born charges found by perturbation theory with r²SCAN.", "By direction, the solution came to 2.56 W/(m K) along a, 2.38 along b and 3.06 along c, and its principal values are 1.83, 2.38 and 3.40. The lowest lies 28° from the normal to b and c. The lowest isn't settled, since much of it is tunnelling between modes, which this method overestimates across weakly bound layers or chains.", "The heat capacity is 2.38 MJ/(m³ K). In displacements as large as classical thermal motion's, the cubic forces are 20% of the harmonic ones. The strongest bonds set that figure, which says little of a loosely held atom. Over all the modes, most of which carry little heat, the phonons' widths are on average 52.5% of their frequencies, and would be 7.4% without four-phonon scattering. Four-phonon collisions make 66% of the scattering of those that carry the heat.", "Half of the heat is carried by phonons below 25 cm⁻¹, and nine tenths below 88, in a spectrum that reaches 3145 and whose widest gap runs from 1505 to 3025. Half is carried by free paths of over 1.3 nm, in modes that hold 0.49% of the heat capacity. Half is carried by phonons that are faster than 1.4 km/s, and half by those that live longer than 1.00 ps. These medians follow whichever modes still carry the heat, so more scattering can raise them.", "By frequency, in steps of 50 cm⁻¹ from zero, the shares of the heat are 80, 13, 1, 1, 0, 0, 0, 0 and 0%, with 5% above 450. By branch, counted from the lowest at each wavevector, the first 6 carry 26, 32, 15, 2, 2 and 1%, and the other 138 together 21%.", "These are the 8 modes with the largest shares of the heat on this mesh of 105 wavevectors, each with its number of equivalent wavevectors, its frequency, speed and lifetime, and their joint share: branch 1 at q = (1/3, 0, −1/5), ×2, 17 cm⁻¹, 1.4 km/s, 5.5 ps, 6.7%; branch 2 at q = (0, 1/7, 0), ×2, 14 cm⁻¹, 1.7 km/s, 4.0 ps, 5.6%; branch 2 at q = (1/3, 1/7, −1/5), ×4, 22 cm⁻¹, 1.3 km/s, 2.9 ps, 4.8%; branch 3 at q = (0, 0, 1/5), ×2, 25 cm⁻¹, 2.3 km/s, 1.4 ps, 4.2%; branch 2 at q = (1/3, 0, −1/5), ×2, 20 cm⁻¹, 1.5 km/s, 2.8 ps, 4.0%; branch 1 at q = (0, 0, 1/5), ×2, 15 cm⁻¹, 1.6 km/s, 2.0 ps, 3.1%; branch 3 at q = (1/3, 1/7, 0), ×4, 28 cm⁻¹, 1.5 km/s, 1.3 ps, 3.0%; branch 2 at q = (0, 0, 1/5), ×2, 15 cm⁻¹, 1.9 km/s, 1.5 ps, 3.0%. The modes nearest Γ also stand for the longer waves that the mesh misses, so their shares, and those of the lowest frequencies, depend on the mesh. The four-phonon rates are sampled at random, so the lifetime and share of a mode that is scattered mostly that way can be far off.", "It would be 7% higher without four-phonon scattering, the same with one isotope of each element, and the same by relaxation times, which treat every collision as resisting the flow. Tunnelling between modes gives 98% of it, or 2.5 W/(m K), which is left out of the shares of the heat above. In grains of 100 nm, whose walls scatter every phonon, it is 2.54 W/(m K), or 100% as much. That includes 2.5 W/(m K) of tunnelling, which was calculated again with the walls' scattering added to the modes' widths. Of the heat in those grains, tunnelling aside, half is carried below 25 cm⁻¹ and nine tenths below 88, and the lowest three branches carry 73%. Tunnelling isn't calculated again for the mean values without four-phonon scattering and with one isotope of each element, but is held at 2.5 W/(m K).", "By the fitted force constants, the lowest optical mode at Γ is 35 cm⁻¹, with 68% of its kinetic energy on Ag and 21% on S (11% on S1); and the lowest mode of the waves that double the cell, at q = (1/2, 0, 0), is 17 cm⁻¹, moving the atoms mostly along c, with 55% of its kinetic energy on Ag, 28% on S (14% on S2 and 13% on S1) and 11% on C. Under 40 cm⁻¹ the fit can be off by tens of cm⁻¹, and can hide a weak instability. A mode can be low because its atoms are heavy, so these shares needn't show which atom is held most loosely.", "At 600 K its phonons are strongly damped. Heat then also shifts their frequencies, which is left out, and can change the value by a third or more. The widths and the four-phonon share may be too high, and the conductivity too low, since the crystal has stiff bonds, with phonons up to 3145 cm⁻¹, and where such bonds swing, as in a molecular ion, this method can overstate four-phonon scattering. Hydrogen's zero-point motion is large, and its effect on the force constants is left out. In our test, r²SCAN gave LiH 1.5 times its measured conductivity, and NaH 3 times a pressed pellet's.", "A separate calculation of its harmonic spectrum, by frozen waves, found no imaginary mode at its own wavevectors.", "The remaining notes are on the crystal's structure and ground state.", "Its volume ends 5% smaller than in the measured structure from which it began. The calculation leaves out thermal and zero-point expansion."]}, "run_times": {"this_property": ["Drawing of randomly displaced supercells: 8 s on 4 vCPUs (AMD EPYC).", "r²SCAN+rVV10 single point, 74 runs: from 10 s (144 atoms, 2 k-points) to 62 s (240 atoms, 2 k-points) on 16 vCPUs, summing to 29 min.", "r²SCAN DFPT permittivity and Born charges with their ground state (48 atoms, 36 k-points, further k-points of its own for the field's response): 37 s on 16 vCPUs (Intel Xeon).", "phono3py and FourPhonon, phonon Boltzmann transport with three-phonon scattering and randomly sampled four-phonon processes, after a fit of force constants to given forces (48 atoms, 105 three-phonon q-points): 21 min on 16 vCPUs (Intel Xeon).", "Together these used 14 vCPU-hours."]}}